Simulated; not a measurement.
{"formula": "CsLiSO4", "space_group": "Pnma", "property": "the elastic constants, and the bulk, shear and Young's moduli, in a hybrid", "method": {"name": "small strains in a hybrid, starting from the crystal as relaxed in r²SCANh", "program": "dft", "run_in": "r²SCANh", "in_general": "The crystal is strained slightly along each independent direction, in the hybrid that relaxed it and its own magnetic order. Each cell's atoms are relaxed on a coarse k-mesh, and r²SCAN's change of stress on a fine one corrects for that, except in a magnetic or correlated insulator, or where a strain nearly closes r²SCAN's gap. The moduli are Hill's means at 0 K. The DFT code relaxes the crystal and each strained cell's atoms, and gives the stresses. Our own scripts combine them and fit the constants."}, "structure": {"cell": {"a": 8.646, "b": 5.445, "c": 9.54}, "sites": [["Cs", "4c", 0.0037, 0.25, 0.2181], ["Li", "4c", 0.3205, 0.25, 0.9169], ["S", "4c", 0.2087, 0.25, 0.5797], ["O", "4c", 0.0392, 0.25, 0.5783], ["O", "4c", 0.2648, 0.25, 0.7253], ["O", "8d", 0.232, 0.5296, 0.0072]], "relaxed_in": "r²SCANh", "starting_structure": "a measured one from the Crystallography Open Database"}, "values": {"bulk_modulus_in_GPa": null, "shear_modulus_in_GPa": null, "Young's_modulus_in_GPa": null}, "notes_on_the_results": {"notes": ["There are no elastic constants in r²SCANh. The strained cells are first relaxed in r²SCAN, from the hybrid's structure. There a strain of about 1% moves atoms by up to 0.29 Å, too far for the stresses to be taken as linear in it. So in that functional, and at that lattice, the crystal is very soft along that motion, or unstable."]}, "run_times": {"this_calculation": ["r²SCAN relaxation in a fixed cell for the elastic constants, 7 runs (28 atoms, 54 k-points): from 46 s (9 steps) to 1.9 min (14 steps) on 16 vCPUs, summing to 8.5 min."]}}